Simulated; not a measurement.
{"formula": "Ti2Co3Ni", "space_group": "R-3m", "property": "relaxed structure and formation energy", "method": {"name": "r²SCAN", "program": "dft", "known_error": "On magnetic metals in our tests, it missed measured formation enthalpies by 0.08 eV per atom and volumes by 2% on average. Its competing phases and elements may have used any of our builds. Put on one zero, their energies agreed within 0.13 meV per atom in nine of ten, but about one magnetic run in fifty ended in another state."}, "notes": ["A learned potential took the relaxation's first steps, and DFT finished it. No distortion of lower symmetry was looked for, except any that an order of spins or orbitals brings, so the crystal may be unstable against one.", "The hull is built from a list of measured and predicted phases of these elements, in the same method. Most of those were relaxed by a learned potential and then loosely by DFT, which in a few left the potential's cell as it was.", "In our tests the cohesive energies of 22 transition metals missed by 0.4 eV per atom on average, and a compound carries its elements' errors in proportion.", "The states at the Fermi level are averaged over about 0.1 eV.", "The formation energy is relative to ω-Ti (lower in r²SCAN than its usual form), ferromagnetic fcc Co (lower in r²SCAN than its usual form) and ferromagnetic fcc Ni.", "Our list of phases has no other structure of this formula, so none was compared.", "r²SCAN puts the magnetic metals Cr, Fe and Co too low in energy beside many of their compounds, so one that has been made can seem unstable, most of all where that element is among its competing phases. In our tests, the formation energies of CoSb, Co₂P, Zr₂Co, HfCo₂, FeGe, FeSi and Cr₃Si lay about 0.1 to 0.2 eV per atom above measured ones, but those of Pt's alloys with Cr or Fe (CrPt₃, FePt, FePt₃ and Fe₃Pt) lay about as far below.", "r²SCAN can give a metal moments that are too large, or that the real one lacks, and can choose the wrong order."], "structure": {"cell": {"a": 4.66, "c": 11.93}, "sites": [["Ti", "6c", 0, 0, 0.3791], ["Co", "9d", 0.5, 0, 0.5], ["Ni", "3a", 0, 0, 0]], "relaxed_in": "r²SCAN", "before_relaxation": {"source": "a calculated one from the Alexandria database", "space_group": "R-3m", "cell": {"a": 4.718, "c": 11.552}, "sites": [["Ti", "6c", 0, 0, 0.3762], ["Co", "9d", 0.5, 0, 0.5], ["Ni", "3a", 0, 0, 0]]}}, "values": {"formation_energy_eV_per_atom": -0.259, "energy_above_hull_meV_per_atom": 72, "cohesive_energy_eV_per_atom": 4.96, "band_gap_eV": 0.0, "states_at_fermi_level_per_eV_per_atom": 0.85, "unenhanced_sommerfeld_coefficient_mJ_per_K2_per_mol_of_atoms": 2.0, "density_g_per_cm3": 7.35, "volume_Å3_per_atom": 12.46, "magnetic_order": "ferrimagnetic", "kind_of_order_is_decided_in_this_method": true, "net_moment_μB_per_formula_unit": 2.81, "dimensions_of_bonding": 3, "is_polar": false, "nearest_neighbours_Å": {"Co–Co": 2.33, "Co–Ni": 2.4, "Ti–Co": 2.74}, "neighbours": {"Ti": "9 Co (6 at 2.74 and 3 at 2.87 Å), 3 Ni at 2.75 Å and 4 Ti (1 at 2.88 and 3 at 2.90 Å)", "Co": "4 Co at 2.33 Å, 2 Ni at 2.40 Å and 6 Ti (4 at 2.74 and 2 at 2.87 Å) [icosahedron]", "Ni": "6 Co at 2.40 Å and 6 Ti at 2.75 Å [icosahedron]"}, "lowest_mixture_of_other_formulas": [{"formula": "TiCo", "space_group": "Pm-3m", "share_of_atoms": 0.556, "formation_energy_eV_per_atom": -0.408, "structure_is_from": "the Materials Project"}, {"formula": "TiNi3", "space_group": "P6_3/mmc", "share_of_atoms": 0.222, "formation_energy_eV_per_atom": -0.465, "structure_is_from": "the Materials Project"}, {"formula": "Co", "share_of_atoms": 0.222}], "energy_above_that_mixture_meV_per_atom": 72}, "run_times": {"relaxation_and_ground_state": ["The learned potential PET-OMat, first guess at the structure, which DFT may not use (6 atoms): 11 s on 4 vCPUs (AMD EPYC).", "r²SCAN single point, 2 runs (6 atoms, spin-polarised): 9 s (5×5×5 k-mesh) and 2.8 min (432 k-points, light settings) on 4 vCPUs (AMD EPYC).", "r²SCAN relaxation, 2 runs (spin-polarised): 9 s (6 atoms, 8×8×8 k-mesh, 6 steps) and 52 s (12 atoms, 280 k-points, 10 steps) on 16 vCPUs (AMD EPYC).", "r²SCAN single point, 10 runs: from 4 s (6 atoms, 432 k-points, light settings) to 61 s (6 atoms, 432 k-points, spin-polarised, light settings) on 4 vCPUs, summing to 2.7 min.", "r²SCAN single point, 4 runs (12 atoms, spin-polarised): from 16 s (216 k-points, light settings) to 36 s (256 k-points, light settings) on 16 vCPUs, summing to 1.7 min.", "r²SCAN single point with band energies (6 atoms, 11×11×11 k-mesh, bands at 288 k-points, spin-polarised): 16 s on 16 vCPUs (Intel Xeon).", "Together these used 71 vCPU-minutes."]}}